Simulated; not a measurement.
{"formula": "LaYPdSe3", "space_group": "P2_1/m", "property": "orbital make-up of the electronic states", "method": {"name": "r²SCAN, with Löwdin's projections of the states", "program": "our DFT code", "known_error": "In our tests on 61 crystals, our DFT code and VASP agreed within 0.05 eV on a centre and 1 point on a share nine times in ten, but another choice of orbitals often changes a share by 10 to 60% of itself, and typically moves a centre by 0.1 eV, or by 0.3 for an early metal's d and 0.7 for a metal's p."}, "notes": ["Our DFT code projects the states on free atoms' orbitals, made orthogonal by Löwdin's method, and our own script averages over energy, so counts and shares are approximate.", "A shell's centre is the mean energy of the middle 80% of its filled states, over all its element's atoms, and its marks are the means around their 10% and 90% points. Its count includes its share of the bonds, so a formally empty shell has one too.", "The shares of the highest filled and the lowest empty state are means over any states that are degenerate with them. Those within 0.3 eV can differ, since a flatter band nearby can outweigh that state.", "The rest of the states lies in shells that aren't named, such as most elements' outer s, or in no orbital, as between the atoms. Most metals' empty p shells aren't projected on, so their neighbours' counts and shares take in part of that weight.", "The d shells of La and Y are wide enough to take in part of the neighbours' states, so their weight in the filled states can be too high.", "The f shell of La is empty in the free atom, so its count is mixed in from other states, and its weight in the filled states depends much on the projection.", "r²SCAN puts the empty f levels of La too low, so their share of the lowest empty states can be too high.", "These states are calculated without spin–orbit coupling, which would split Se 4p."], "caution": "The crystal's structure or ground state is in some doubt; see the notes after the results.", "values": {"filled_shells": {"La 5d": {"electrons_per_atom": 1.8, "centre_eV": null, "lower_mark_eV": null, "upper_mark_eV": -0.9}, "La 4f": {"electrons_per_atom": 0.2, "centre_eV": -2.05, "lower_mark_eV": -4.0, "upper_mark_eV": -0.4}, "Y 4d": {"electrons_per_atom": 1.9, "centre_eV": null, "lower_mark_eV": null, "upper_mark_eV": -1.1}, "Pd 4d": {"electrons_per_atom": 9.3, "centre_eV": -2.15, "lower_mark_eV": -4.1, "upper_mark_eV": -0.6}, "Se 4p": {"electrons_per_atom": 4.6, "centre_eV": -3.33, "lower_mark_eV": -4.8, "upper_mark_eV": -1.3}}, "shares_within_0.3_eV_of_the_valence_band_top_percent": {"Pd 4d": 46, "Se 4p": 37, "La 5d": 9, "La 4f": 3, "Y 4d": 2, "the rest": 2}, "shares_within_0.3_eV_of_the_conduction_band_bottom_percent": {"Y 4d": 39, "La 5d": 35, "Pd 4d": 9, "Se 4p": 8, "La 4f": 4, "the rest": 6}, "shares_of_the_highest_filled_state_percent": {"Se 4p": 45, "Pd 4d": 40, "La 5d": 9, "La 4f": 4, "Y 4d": 2, "the rest": 1}, "shares_of_the_lowest_empty_state_percent": {"Y 4d": 41, "La 5d": 37, "Pd 4d": 8, "Se 4p": 4, "La 4f": 2, "the rest": 7}}, "structure": {"cell": {"a": 8.107, "b": 4.063, "c": 9.229, "beta": 103.53}, "sites": [["La", "2e", 0.1932, 0.25, 0.2681], ["Y", "2e", 0.6827, 0.25, 0.1774], ["Pd", "2e", 0.0927, 0.25, 0.5966], ["Se", "2e", 0.0848, 0.25, 0.8708], ["Se", "2e", 0.5783, 0.25, 0.8491], ["Se", "2e", 0.7339, 0.25, 0.4862]], "relaxed_in": "r²SCAN", "starting_structure": "a calculated one from the Alexandria database"}, "ground_state": {"method": "r²SCAN", "program": "our DFT code", "energy_above_hull_meV_per_atom": 29, "magnetic_order": "none"}, "notes_on_the_results": {"notes": ["Part of La 5d lies far down, among the s bands, which pull its lower mark down to −10.5 eV, and can pull its centre too, which comes out at −3.63 eV, so neither is given as a value.", "Part of Y 4d lies far down, among the s bands, which pull its lower mark down to −10.7 eV, and can pull its centre too, which comes out at −3.64 eV, so neither is given as a value.", "Energies are from the valence-band top, and states are counted down to −12 eV, or −17 for La 5d, Y 4d and Se 4p. A shell may have gaps between its marks, so its centre is a mean and needn't be a level. Weight in a distant band can pull a mark far out, and the centre too.", "The remaining notes are on the crystal's structure and ground state.", "In r²SCAN, a gap as narrow as this crystal's is often half the real one, or less."]}, "run_times": {"this_property": ["Our DFT code, r²SCAN single point with density of states (12 atoms, 112 k-points, 686-point k-mesh for the density of states): 54 s on 16 vCPUs (AMD EPYC)."]}}